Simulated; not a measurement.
{"formula": "Cd3P2", "space_group": "P4_2/nmc", "property": "relaxed structure and ground state", "method": {"name": "vdW-DF2", "program": "VASP 6.6.1", "in_general": "The crystal is relaxed with density functional theory in VASP, a plane-wave PAW code, using vdW-DF2, a nonlocal van der Waals functional, with spin. DFT starts from a learned potential's guess (PET-MAD or PET-OMat) where that lies near the starting structure, and from the starting structure too where the guess goes far. A few collinear magnetic orders are tried wherever a moment survives, and the relaxation keeps the starting symmetry unless such an order lowers it. All this is at 0 K, for perfectly ordered crystals, without zero-point energy, spin–orbit coupling or a Hubbard U. VASP gives the energies, forces and stresses, and our own optimiser moves the atoms and the cell, with the stress corrected for the finite cutoff.", "caveats": ["This is the tetragonal Cd₃P₂, of the Zn₃P₂ type. It has also been described as cubic."]}, "values": {"volume_Å3_per_atom": 27.14, "density_g_per_cm3": 4.88, "formation_energy_eV_per_atom": -0.059, "band_gap_eV": 0.0, "magnetic_order": "none"}, "structure": {"origin_choice": 2, "cell": {"a": 9.153, "c": 12.959}, "sites": [["Cd", "8g", 0.25, 0.046, 0.1393], ["Cd", "8g", 0.25, 0.5069, 0.4122], ["Cd", "8g", 0.25, 0.5394, 0.8463], ["P", "4c", 0.75, 0.25, 0.0137], ["P", "4d", 0.25, 0.25, 0.4974], ["P", "8f", 0.0084, 0.9916, 0.25]], "relaxed_in": "vdW-DF2", "starting_structure": "a calculated one from the Materials Project", "before_relaxation": {"space_group": "P4_2/nmc", "origin_choice": 2, "cell": {"a": 8.803, "c": 12.35}, "sites": [["Cd", "8g", 0.25, 0.0389, 0.1323], ["Cd", "8g", 0.25, 0.5069, 0.4002], ["Cd", "8g", 0.25, 0.5353, 0.8505], ["P", "4c", 0.75, 0.25, 0.0078], ["P", "4d", 0.25, 0.25, 0.4909], ["P", "8f", 0.0075, 0.9925, 0.25]]}}, "notes_on_the_results": {"notes": ["Relaxed Cd₃P₂: space group P4_2/nmc, 40 atoms in the primitive cell, 27.14 Å³ per atom, 4.88 g/cm³", "Neighbours: Cd1 has 4 P (1 at 2.62, 2 at 2.68 and 1 at 3.36 Å) [CdP₄ tetrahedron, uneven bonds, angles 99 to 121°]. Cd2 has 4 P (1 at 2.58, 1 at 2.60 and 2 at 3.05 Å, the nearest two 124° apart) [CdP₄ tetrahedron, uneven bonds, angles 93 to 124°]. Cd3 has 4 P (1 at 2.65, 2 at 2.71 and 1 at 3.29 Å) [CdP₄ tetrahedron, uneven bonds, angles 98 to 122°]. P1 has 6 Cd (2 at 2.58, 2 at 2.65 and 2 at 3.36 Å). P2 has 6 Cd (2 at 2.60, 2 at 2.62 and 2 at 3.29 Å). P3 has 6 Cd (2 at 2.68, 2 at 2.71 and 2 at 3.05 Å). The shortest Cd–Cd distance is 3.57 Å.", "Formation energy: −0.059 eV per atom, from hcp Cd (space group P6_3/mmc) and black P (space group Cmce; measured enthalpies usually start from red P or else from white P, which lies higher).", "Magnetism: no moments. No lower state came from starting with parallel spins.", "Band gap (vdW-DF2): none, or under 0.05 eV, as the valence and conduction bands touch or nearly do. The density of states at the Fermi level, averaged over about 0.1 eV, is under 0.02 per eV per atom."]}, "run_times": {"this_calculation": ["The learned potential PET-MAD, first guess at the structure, which DFT may not use (40 atoms): 13 s on 4 vCPUs (AMD EPYC).", "VASP, vdW-DF2 single point, 3 runs (40 atoms, light settings): from 3.1 min (4 k-points, spin-polarised) to 9.7 min (36 k-points) on 32 vCPUs, summing to 20 min.", "The learned potential PET-OMat, finite-difference Hessian to precondition DFT's relaxation, 3 runs (40 atoms): 9 s each on 4 vCPUs (Intel Xeon), summing to 27 s.", "VASP, vdW-DF2 relaxation, 3 runs (40 atoms): from 20 min (36 k-points, 3 steps) to 28 min (75 k-points, 3 steps) on 32 vCPUs, summing to 73 min.", "VASP, vdW-DF2 single point with band energies (40 atoms, 75 k-points, bands at 92 k-points): 44 min on 32 vCPUs (Intel Xeon).", "Together these used 73 vCPU-hours."]}}